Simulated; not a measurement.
{"formula": "Mg2GaVO6", "space_group": "R3", "property": "Pockels effect", "method": {"name": "r²SCAN perturbation theory for χ⁽²⁾, the Raman tensors, the Born charges and the vibrations at Γ, in a clamped cell at 0 K and at low optical frequency", "program": "The DFT code, with our own scripts for combining those by Veithen, Gonze and Ghosez's formula", "known_error": "In our tests on ten bulk crystals with gaps over 1.5 eV in r²SCAN, a main entry was typically 16% from the measured one and 0.6 to 1.3 times it, but three or four times off against films of AlN and GaN, and other entries were rougher."}, "notes": ["r is in Voigt's notation, with x along a and z along c. Symmetry gives the entries that aren't listed, and all change sign in the inverted crystal.", "Each largest value is over all polarisations of the light and directions of the field. The field's sense, which isn't given, is the one that makes r positive, and its parts' signs follow that.", "A field E changes the refractive index n by −n³rE/2.", "A direction in square brackets is a lattice vector's.", "The remaining notes are on the crystal's structure and ground state.", "In our tests on thirteen oxides of pentavalent V, the gap in r²SCAN was from 13% narrower than the measured one to 30% wider, and more often wider."], "structure": {"cell": {"a": 5.047, "c": 13.56}, "sites": [["Mg", "3a", 0, 0, 0], ["Mg", "3a", 0, 0, 0.4943], ["Ga", "3a", 0, 0, 0.7234], ["V", "3a", 0, 0, 0.21], ["O", "9b", 0.0047, 0.3748, 0.9326], ["O", "9b", 0.0438, 0.682, 0.77]], "relaxed_in": "r²SCAN", "starting_structure": "a calculated one from the Alexandria database"}, "values": {"largest_r_pm_per_V": 25.0, "largest_n3r_pm_per_V": 241, "largest_n3r_over_the_permittivity_along_the_field_pm_per_V": 9.08, "of_the_largest_r": {"light_polarised": "along c", "field": "along c", "electrons_part_pm_per_V": 0.06, "ions_part_pm_per_V": 24.9, "clamped_permittivity_along_the_field": 27.7, "vibrations_that_give_most": [{"frequency_cm-1": 120, "part_pm_per_V": 19.4, "kinetic_energy": "63% on Ga and 30% on O"}]}, "of_the_largest_n3r_over_the_permittivity": {"light_polarised": "along [1 −1 1]", "field": "at θ = 44° from z and φ = −29° from x", "refractive_index": 2.151, "r_pm_per_V": 20.1, "electrons_part_pm_per_V": 1.47, "ions_part_pm_per_V": 18.6, "clamped_permittivity_along_the_field": 22.0, "vibrations_that_give_most": [{"frequency_cm-1": 120, "part_pm_per_V": 11.8, "kinetic_energy": "63% on Ga and 30% on O"}]}, "r_pm_per_V": {"r33": 25.0, "r13": 14.4, "r51": 6.44, "r22": 1.54, "r41": -0.1, "r11": -0.03}, "electrons_parts_pm_per_V": {"r33": 0.06, "r13": 1.46, "r51": 1.57, "r22": 0.67, "r41": 0.0, "r11": 0.05}, "ions_parts_pm_per_V": {"r33": 24.9, "r13": 12.9, "r51": 4.88, "r22": 0.87, "r41": -0.1, "r11": -0.07}, "refractive_indices_for_light_polarised": {"across c": 2.203, "along c": 2.13}}, "ground_state": {"method": "r²SCAN", "program": "dft", "energy_above_hull_meV_per_atom": 101, "magnetic_order": "none"}, "notes_on_the_results": {"notes": ["The electrons' response keeps r²SCAN's own gap, which is about 2.5 eV on its k-mesh, though a mesh can miss the band edges. The cell is clamped, as above its acoustic resonances, so the part that a piezoelectric strain adds is left out.", "The product n³r is largest for about the same light and field as r."]}, "run_times": {"this_property": ["r²SCAN DFPT Raman tensors and χ⁽²⁾ with their ground state (10 atoms, 5×5×5 k-mesh, further k-points of its own for the field's response): 56 s on 16 vCPUs (Intel Xeon).", "r²SCAN DFPT Γ-point phonons, permittivity and Born charges with their ground state (10 atoms, 162 k-points, further k-points of its own for the field's response): 33 s on 16 vCPUs (Intel Xeon).", "Together these used 24 vCPU-minutes."]}}